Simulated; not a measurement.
{"formula": "Ag2CrO4", "space_group": "Pnma", "property": "the gap and the moments in a hybrid functional", "method": {"name": "a hybrid functional, starting from the crystal as relaxed in r²SCAN", "program": "dft", "settings": {"hybrid": "B3LYP"}, "run_in": "B3LYP", "as_run": ["The DFT code calculated the crystal as relaxed in r²SCAN, with no atom moved, in B3LYP, which has 20% exact exchange at every range, with parameters fitted to molecules."], "in_general": "Bands and any moments are made self-consistent in the hybrid from the ground state's magnetic order, with atoms held and without spin–orbit coupling. The less a crystal screens, the more exact exchange it needs. In our tests against 125 nonmagnetic solids' measured gaps, HSE06 was mostly nearer where PBE0 gave under 5 eV, which averaged 0.5 too wide. PBE0 was nearer above. Beyond 6.5 eV both fell short. The DFT code gives the levels and the moments, and our own scripts find the band edges among them."}, "notes": ["The DFT code calculated the crystal as relaxed in r²SCAN, with no atom moved, in B3LYP, which has 20% exact exchange at every range, with parameters fitted to molecules."], "structure": {"cell": {"a": 10.028, "b": 6.942, "c": 5.51}, "sites": [["Ag", "4a", 0, 0, 0], ["Ag", "4c", 0.1355, 0.25, 0.5086], ["Cr", "4c", 0.3176, 0.25, 0.0223], ["O", "4c", 0.1534, 0.25, 0.0782], ["O", "4c", 0.3496, 0.25, 0.729], ["O", "8d", 0.1152, 0.5566, 0.6482]], "relaxed_in": "r²SCAN", "starting_structure": "a measured one from the Crystallography Open Database"}, "values": {"band_gap_by_B3LYP_in_eV": 2.8}, "notes_on_the_results": {"notes": ["Band gap (B3LYP): 2.80 eV, indirect, from Γ to the zone-boundary point k = (0, 0.5, 0.5). The least direct gap is 2.88 eV, at a point near k = (0, 0, 0.33). r²SCAN's own gap is 1.49 eV, and its least direct gap is 1.58 eV. Here k is in the reciprocal axes of the conventional cell."]}, "run_times": {"this_calculation": ["B3LYP single point with band energies (28 atoms, 54 k-points, bands at 7 k-points): 84 s on 16 vCPUs (AMD EPYC)."]}}